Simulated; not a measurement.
{"formula": "Cu2ZrSe3", "space_group": "C2/m", "property": "dielectric response", "method": {"name": "r²SCAN perturbation theory, at 0 K", "program": "dft", "known_error": "In our tests against measurements, in r²SCAN, electronic permittivities over 5, in transition metals' compounds, were typically 16% too high (12 crystals), and static ones under 20 in those compounds were 13% off (10, mostly measured at room temperature)."}, "notes": ["In our tests on crystals that have gaps under 1.5 eV and no Pb or Bi, the electronic permittivity was up to 40% off.", "Our six compounds of Cu had electronic permittivities 15 to 38% too high.", "The indices and the reflectance, at normal incidence, hold well below the gap and above the vibrations, and the polarisability is by Clausius and Mossotti's relation. A single permittivity is a mean over directions, and the single index and the reflectance follow from the mean electronic permittivity. The principal indices are listed lowest first, and the birefringence is their spread.", "Tensors have x along a and y in the plane of a and b, and a Born tensor is that of the atom at its site's listed position, with a row for each direction of the field. An element's sites are numbered in the structure's order.", "The listed frequencies are harmonic, at Γ and transverse, with each degenerate set given once. Stability away from Γ wasn't calculated.", "The remaining notes are on the crystal's structure and ground state.", "r²SCAN puts Cu's and Ag's filled d levels too high, so such a compound's gap is typically 0.6 to 1.1 eV too narrow, and can close."], "caution": "Some of these results are doubtful; see the notes after them.", "values": {"static_permittivity": 16.0, "electronic_permittivity": 10.4, "ionic_permittivity": 5.55, "refractive_index": 3.23, "principal_refractive_indices": [2.944, 3.276, 3.451], "birefringence": 0.508, "reflectance_below_the_gap": 0.278, "electronic_polarisability_Å3_per_formula_unit": 23.1, "static_permittivity_tensor": [[12.4, 0, 1.1], [0, 24.3, 0], [1.1, 0, 11.2]], "electronic_permittivity_tensor": [[9.96, 0, 1.0], [0, 11.9, 0], [1.0, 0, 9.44]], "born_charges_e": [{"site": "Cu1", "mean": 0.38, "tensor": [[0.6, 0, 0.26], [0, 0.14, 0], [0.08, 0, 0.4]]}, {"site": "Cu2", "mean": 0.82, "tensor": [[0.58, 0, -0.14], [0, 1.09, 0], [0.03, 0, 0.81]]}, {"site": "Zr", "mean": 4.2, "tensor": [[3.56, 0, 0.07], [0, 5.87, 0], [0.11, 0, 3.16]]}, {"site": "Se1", "mean": -1.82, "tensor": [[-1.42, 0, -0.78], [0, -2.98, 0], [-0.27, 0, -1.06]]}, {"site": "Se2", "mean": -2.49, "tensor": [[-2.07, 0, 0.24], [0, -3.23, 0], [-0.13, 0, -2.16]]}, {"site": "Se3", "mean": -1.09, "tensor": [[-1.25, 0, 0.35], [0, -0.89, 0], [0.18, 0, -1.14]]}], "infrared_active_frequencies_cm-1": [48, 65, 86, 111, 116, 121, 146, 180, 182, 185, 187, 194, 208, 230, 272], "permittivity_that_each_adds": [0.11, 0.03, 0.11, 2.35, 0.06, 0.03, 0.07, 0.18, 0.16, 1.55, 0.1, 0.02, 0.18, 0.41, 0.19], "other_optical_frequencies_cm-1": [46, 64, 77, 89, 109, 117, 126, 137, 141, 153, 162, 183, 184, 193, 196, 220, 243, 260], "highest_polar_longitudinal_frequency_cm-1": 281}, "structure": {"cell": {"a": 19.284, "b": 3.878, "c": 6.869, "beta": 97.23}, "sites": [["Cu", "4i", 0.0459, 0, 0.1596], ["Cu", "4i", 0.2899, 0, 0.5619], ["Zr", "4i", 0.3527, 0, 0.9558], ["Se", "4i", 0.0826, 0, 0.8311], ["Se", "4i", 0.2459, 0, 0.2188], ["Se", "4i", 0.4153, 0, 0.6468]], "relaxed_in": "r²SCAN", "starting_structure": "a calculated one, made by putting other elements into a structure from the Materials Project or the Crystallography Open Database and relaxing it with the learned potential PET-OMat"}, "ground_state": {"method": "r²SCAN", "program": "dft", "energy_above_hull_meV_per_atom": 0, "magnetic_order": "none"}, "notes_on_the_results": {"notes": ["The k-mesh may be coarse for the vibrations. It wasn't refined further, since a small error in their forces would change the static permittivity by under 4%.", "The least direct gap is only 0.69 eV in r²SCAN, whose gaps are usually too narrow, so the electronic permittivity and the figures that grow with it may be too large. In our tests r²SCAN's ε∞ was 7% above measurement in GaAs, but 29% in Cu₂O, whose band edge has d states.", "Of the 5.55 that the ions add to the mean permittivity, 2.35 comes from the vibration at 111 cm⁻¹ (kinetic energy 76% Se and 20% Zr) and 1.55 from that at 185 cm⁻¹ (54% Se and 46% Zr). The lowest vibration that adds 0.1 or more is at 48 cm⁻¹ (86% Cu and 10% Se), and adds 0.11. The polar vibrations' mean frequency, weighted by what each adds and taken over inverse squares, is 127 cm⁻¹.", "The lowest optical vibration's kinetic energy is 48% Se, 29% Cu and 23% Zr, and the highest one's 52% Zr and 41% Se.", "The structure's symmetry forbids piezoelectricity."]}, "run_times": {"this_property": ["r²SCAN DFPT Γ-point phonons, permittivity and Born charges with their ground state (12 atoms, 160 k-points, 270-point k-mesh for the density and further k-points of its own for the field's response): 2.5 min on 16 vCPUs (AMD EPYC)."]}}